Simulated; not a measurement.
{"material": "amorphous As₄₄Ge₂₆Te₂₁Se₉", "family": "selector and phase-change alloys", "design": {"base": "As", "second": "Ge", "second_percent": 26, "third": "Te", "third_percent": 21, "fourth": "Se", "fourth_percent": 9}, "nominal_atomic_percent": {"As": 44.0, "Ge": 26.0, "Se": 9.0, "Te": 21.0}, "method": "One cell of this glass, which learned potentials quenched from the melt and DFT then relaxed. One cell's values scatter about the glass's. The melts were cooled under a load, which was chosen to bring six trial glasses near their measured densities. So fast a quench leaves more disorder than a real glass has, and the composition may really crystallise or unmix. VASP then calculated the cells in r²SCAN+rVV10 at one k-point, without spin. A cell counts as relaxed if no force is over 0.15 eV/Å. A learned potential proposes how the ions follow a strain or a field, and directions in which it slides are pinned. That can leave one cell's modulus a fifth too high. The moduli are Voigt's averages, an upper bound. Neighbours are counted within 0.4 Å of the sum of their covalent radii but not across four-membered rings, and their means are over the atoms. The mean bond length averages each kind of bond's median. The formation energy is from the elements' crystals and molecules, whose runs had their own cutoff and k-meshes, with no correction. The electrons' responses are plain r²SCAN's. The spectrum is of independent electrons on a finer mesh, with the empty bands raised by HSE06's shift. Tauc's line is fitted where α is 100,000 to 400,000 per cm. The index is at 1550 nm, from that spectrum alone. The index leaves out the defects' absorption, below the Tauc gap or under 0.25 eV in r²SCAN. A nearly gapless cell's index can be a fifth from the others'.", "check_against_measurements": {"summary": "Against measurements on chalcogenide films and glasses, this method's mean error, and its root-mean-square error in a change, were: density 3% low and 4% (32 cases, and 1 with no value); Young's modulus 14% low and 20% (32 cases); index 7% high and 11% (18 cases); dielectric constant κ 4% high and 24% (8 cases, and 2 with no value); Tauc gap 22% low and 29% (27 cases). Over amorphous materials of all sorts, they were 1% high and 2% for 50 bond lengths, and 1% high and 13% for 53 coordination numbers. Between like materials the Tauc gap did no better than predicting no change. There were too few cases to judge dielectric constant κ. No formation energy or thermal conductivity was compared.", "properties": {"density": {"bar": "met", "least_change_taken_as_resolved": "10%"}, "Young's modulus": {"bar": "missed, with an error in a change of 20%, against a bar of 13% and 44% for predicting no change", "least_change_taken_as_resolved": "22%"}, "refractive index": {"bar": "missed, with an error in a change of 11%, against a bar of 3.5% and 22% for predicting no change", "least_change_taken_as_resolved": "13%"}, "mean bond length": {"bar": "missed, with an error in a change of 2.7% among films, against a bar of 2% and 22% for predicting no change", "least_change_taken_as_resolved": "4%"}, "mean coordination number": {"bar": "missed, with an error in a change of 13% (15% among films), against a bar of 10% and 69% for predicting no change", "least_change_taken_as_resolved": "17%"}}, "failed": {"Tauc gap, between like materials": "an error in a change of 29%, against a bar of 9% and 24% for predicting no change"}}, "atoms_in_the_cell": {"As": 44, "Ge": 26, "Se": 9, "Te": 21}, "density_g_per_cm3": 5.132, "youngs_modulus_gpa": 31.53, "mean_coordination": 2.98, "mean_bond_length_angstrom": 2.537, "formation_energy_ev_per_atom": 0.061, "bulk_modulus_gpa": 21.706, "shear_modulus_gpa": 12.533, "failures": [], "structure_from_the_learned_potential": {"cubic_cell_side_angstrom": 14.023, "positions_angstrom": {"As": [[0.321, 5.905, 8.148], [4.116, 8.761, 5.731], [2.81, 4.315, 2.818], [13.958, 6.205, 1.328], [11.424, 3.521, 3.288], [5.154, 10.439, 2.856], [9.595, 4.615, 4.618], [9.83, 6.171, 0.755], [12.075, 13.96, 1.636], [1.515, 9.961, 4.026], [0.564, 8.491, 12.936], [9.381, 1.983, 10.091], [2.223, 8.709, 7.368], [1.242, 0.808, 3.028], [12.934, 4.634, 13.744], [9.681, 12.502, 8.778], [2.071, 5.726, 6.353], [10.522, 3.038, 8.154], [2.688, 3.283, 0.577], [0.312, 4.743, 3.275], [0.248, 2.785, 0.706], [11.086, 0.237, 5.023], [12.583, 5.978, 6.414], [10.849, 3.938, 0.873], [1.951, 0.721, 9.119], [0.128, 13.34, 4.705], [7.691, 3.09, 5.228], [1.095, 4.007, 11.31], [0.365, 6.702, 4.842], [10.493, 1.304, 2.869], [4.481, 11.042, 8.982], [13.457, 4.0, 9.468], [5.658, 7.851, 7.501], [6.139, 11.336, 0.629], [5.091, 5.412, 7.376], [10.025, 12.088, 4.473], [3.121, 2.169, 3.986], [9.42, 5.253, 7.916], [2.861, 10.843, 2.174], [13.761, 11.476, 3.086], [3.924, 8.584, 9.161], [2.716, 5.846, 11.067], [2.339, 1.871, 11.287], [9.039, 0.872, 13.166]], "Ge": [[7.104, 2.356, 9.229], [2.516, 9.296, 0.206], [1.958, 11.933, 5.468], [11.714, 8.07, 7.538], [8.521, 10.474, 8.0], [11.827, 7.493, 1.586], [7.676, 12.729, 10.26], [4.781, 5.208, 9.848], [8.387, 1.224, 1.463], [5.804, 8.278, 1.962], [8.396, 5.393, 2.638], [11.095, 13.458, 13.303], [13.25, 13.163, 10.221], [0.585, 1.186, 12.868], [6.541, 4.779, 12.887], [2.082, 3.276, 5.92], [3.852, 5.099, 13.202], [11.969, 10.604, 4.523], [8.874, 5.906, 10.258], [4.941, 0.876, 1.07], [13.983, 1.9, 8.302], [2.845, 13.456, 1.686], [5.047, 10.925, 6.563], [2.637, 12.257, 11.711], [7.256, 4.177, 7.44], [7.475, 12.993, 12.804]], "Se": [[5.611, 3.201, 11.011], [12.323, 0.23, 8.217], [9.314, 8.304, 7.328], [12.45, 1.038, 11.826], [13.881, 2.485, 6.0], [7.012, 10.373, 9.9], [5.333, 0.158, 12.774], [1.224, 13.001, 13.807], [7.328, 11.123, 6.026]], "Te": [[4.302, 10.302, 12.638], [3.506, 2.528, 7.964], [9.455, 3.923, 11.839], [9.044, 1.274, 6.571], [9.995, 8.025, 11.21], [6.823, 13.5, 2.563], [12.417, 7.536, 10.043], [6.674, 6.849, 3.937], [6.851, 3.374, 1.671], [5.949, 0.066, 8.773], [11.165, 11.52, 10.651], [0.825, 10.3, 11.044], [6.511, 6.932, 10.902], [1.854, 11.302, 8.03], [12.665, 10.443, 7.027], [7.697, 9.185, 0.421], [4.238, 13.064, 5.277], [10.276, 12.026, 1.828], [3.557, 7.073, 1.104], [10.905, 8.283, 3.889], [12.489, 9.569, 0.124]]}}, "structure_relaxed_by_dft": {"cubic_cell_side_angstrom": 14.052, "positions_angstrom": {"As": [[0.376, 6.058, 8.18], [4.439, 8.697, 5.635], [2.816, 4.252, 2.981], [13.985, 6.108, 1.411], [11.379, 3.409, 3.452], [5.242, 10.453, 2.816], [9.477, 4.539, 4.635], [9.839, 6.021, 0.823], [11.878, 0.042, 1.605], [1.535, 10.005, 4.07], [0.554, 8.368, 12.96], [9.546, 2.27, 10.147], [2.327, 8.707, 6.952], [1.28, 0.745, 2.822], [12.895, 4.551, 13.878], [9.812, 12.533, 8.839], [2.105, 6.223, 6.346], [10.596, 3.49, 8.211], [2.643, 3.287, 0.707], [0.332, 4.698, 3.469], [0.198, 2.731, 0.876], [11.753, 14.005, 5.205], [12.637, 5.973, 6.466], [10.823, 3.778, 1.015], [2.178, 0.797, 9.487], [0.038, 13.249, 4.325], [7.712, 2.91, 5.343], [0.981, 4.188, 11.428], [0.246, 6.843, 4.805], [10.437, 1.126, 3.302], [4.287, 11.072, 8.851], [13.674, 4.045, 9.401], [5.712, 7.83, 7.662], [6.244, 11.403, 0.547], [4.976, 5.413, 7.484], [10.338, 12.097, 4.617], [3.128, 1.993, 3.978], [9.135, 5.462, 7.863], [2.934, 10.828, 2.196], [13.716, 11.2, 2.926], [3.725, 8.599, 8.999], [2.695, 5.944, 11.224], [2.305, 2.128, 11.59], [8.818, 0.967, 12.943]], "Ge": [[7.212, 2.369, 9.274], [2.526, 9.256, 0.216], [1.89, 12.058, 5.496], [11.74, 8.055, 7.559], [8.574, 10.584, 7.977], [11.844, 7.352, 1.653], [7.716, 12.72, 10.212], [4.697, 5.172, 9.95], [8.558, 1.487, 1.298], [5.881, 8.294, 1.923], [8.287, 5.318, 2.646], [10.882, 13.6, 13.334], [13.327, 13.254, 10.416], [0.545, 1.202, 13.026], [6.476, 4.783, 12.958], [2.136, 3.329, 5.89], [3.808, 5.082, 13.328], [12.082, 10.389, 4.596], [8.634, 6.108, 10.22], [4.947, 0.814, 0.855], [0.171, 1.837, 8.421], [2.875, 13.376, 1.526], [5.069, 10.958, 6.48], [2.597, 12.12, 11.631], [7.12, 4.129, 7.477], [7.482, 12.965, 12.725]], "Se": [[5.613, 3.171, 11.042], [12.403, 0.327, 8.474], [9.403, 8.543, 7.048], [12.456, 1.104, 11.981], [0.032, 2.145, 6.078], [6.964, 10.4, 9.762], [5.243, 14.043, 12.625], [1.208, 12.956, 13.713], [7.371, 11.315, 6.031]], "Te": [[4.292, 10.211, 12.649], [3.584, 2.447, 7.973], [9.436, 4.22, 11.858], [9.395, 1.531, 6.807], [9.809, 8.266, 11.034], [6.89, 13.626, 2.292], [12.186, 7.342, 10.071], [6.714, 6.927, 3.954], [6.606, 3.462, 1.609], [6.053, 0.102, 8.739], [11.346, 11.44, 10.618], [0.81, 10.083, 11.007], [6.279, 7.042, 11.006], [1.808, 11.962, 8.085], [12.972, 10.279, 7.04], [7.792, 9.21, 0.375], [4.24, 13.05, 5.065], [10.364, 11.991, 1.935], [3.619, 7.04, 1.194], [10.83, 8.196, 3.9], [12.477, 9.391, 0.073]]}}, "run_times": ["melt and quench on a learned NEP in LAMMPS, and an anneal on PET-MAD-S 1.6, 6 runs (100 atoms): 878 to 1,675 s each on 4 vCPUs (AMD EPYC, Intel Xeon).", "r²SCAN+rVV10 relaxation in VASP, 6 runs (100 atoms): 487 to 1,900 s each on 16 vCPUs (AMD EPYC, Intel Xeon).", "r²SCAN response to a field in VASP, 3 runs (100 atoms): 2,538 to 4,106 s each on 16 vCPUs (AMD EPYC).", "r²SCAN+rVV10 force constants in VASP, 3 runs (100 atoms): 570 to 620 s each on 16 vCPUs (AMD EPYC).", "r²SCAN+rVV10 elastic constants in VASP, 6 runs (100 atoms): 1,018 to 1,243 s each on 16 vCPUs (AMD EPYC, Intel Xeon).", "HSE06 levels in VASP, 4 runs (100 atoms): 140 to 220 s each on 16 vCPUs (AMD EPYC).", "r²SCAN optical spectrum in VASP, 4 runs (100 atoms): 461 to 1,044 s each on 16 vCPUs (AMD EPYC, Intel Xeon).", "r²SCAN response to a field in VASP, with no result: 136 s on 16 vCPUs (AMD EPYC)."]}